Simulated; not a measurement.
{"formula": "CrO(OH)", "space_group": "R3m", "property": "Bader charges", "method": {"name": "r²SCAN+U+rVV10 (U = 1 eV on Cr), with Bader's analysis of the density", "program": "our DFT code", "known_error": "In our tests on over 100 crystals, our DFT code's and VASP's mean charges of an element differed by 0.01 e in the median, and by about 0.3 e at most, in perchlorates, where our DFT code's match a calculation with all the electrons."}, "notes": ["Sites are numbered by element in the order of the structure's list, and are given only where an element's atoms differ by 0.05 e or more.", "A Bader charge is not an oxidation state: in a salt it's usually smaller, and in an alloy it also counts how the atoms share the space.", "Our own script averages the atoms' charges, and gives any maximum of the density on a bond between two like atoms of a non-metal or metalloid to those atoms.", "The remaining notes are on the crystal's structure and ground state.", "A real form can lie above another if it is made at high pressure or temperature. DFT can also misrank two forms, as r²SCAN puts rutile above anatase, and hcp Co above bcc.", "In our tests on oxides, the gap in r²SCAN with a U missed measured ones by 0.5 eV on average, and was about as often too wide as too narrow.", "r²SCAN+U+rVV10 can choose the wrong magnetic order, or give one to a crystal that really has none."], "caution": "The crystal's structure or ground state is in some doubt; see the notes after the results.", "values": {"mean_charges_e": {"Cr": 1.87, "O": -1.27, "H": 0.66}, "charges_of_unlike_sites_e": {"O1": -1.24, "O2": -1.29}, "mean_basin_volumes_Å3": {"Cr": 7.8, "O": 12.7, "H": 1.2}}, "structure": {"cell": {"a": 2.978, "c": 13.428}, "sites": [["Cr", "3a", 0, 0, 0], ["O", "3a", 0, 0, 0.4051], ["O", "3a", 0, 0, 0.5892], ["H", "3a", 0, 0, 0.5107]], "relaxed_in": "r²SCAN+U+rVV10 (U = 1 eV on Cr)", "starting_structure": "a measured one, of the deuterated compound, from the Crystallography Open Database"}, "ground_state": {"method": "r²SCAN+U+rVV10", "program": "our DFT code", "energy_above_hull_meV_per_atom": 20, "magnetic_order": "antiferromagnetic"}, "notes_on_the_results": {"notes": ["The remaining notes are on the crystal's structure and ground state.", "The crystal lies 20 meV per atom above another structure of this formula, a measured one (COD 1008756) in space group Pmn2_1.", "In its magnetic order, a distortion strains the crystal by up to 0.6%, which is averaged out in the structure that is given."]}, "run_times": {"this_property": ["Our DFT code, r²SCAN+U+rVV10 single point with Bader charges (8 atoms, 800 k-points, spin-polarised): 40 s on 16 vCPUs (AMD EPYC)."]}}